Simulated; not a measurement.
{"formula": "MnNpSn2S5", "space_group": "Cmc2_1", "property": "Bader charges", "method": {"name": "r²SCAN+rVV10, with Bader's analysis of the density", "program": "our DFT code", "known_error": "In our tests on over 100 crystals, our DFT code's and VASP's mean charges of an element differed by 0.01 e in the median, and by about 0.3 e at most, in perchlorates, where our DFT code's match a calculation with all the electrons."}, "notes": ["Sites are numbered by element in the order of the structure's list, and are given only where an element's atoms differ by 0.05 e or more.", "A Bader charge is not an oxidation state: in a salt it's usually smaller, and in an alloy it also counts how the atoms share the space.", "Our own script averages the atoms' charges, and gives any maximum of the density on a bond between two like atoms of a non-metal or metalloid to those atoms.", "The values leave out spin–orbit coupling.", "The remaining notes are on the crystal's structure and ground state.", "A partly filled 5f shell has several states in r²SCAN, and a calculation can end in one that is up to 0.1 eV per atom above the lowest, with another gap and another ranking of the magnetic orders.", "The ground state's moments on neptunium are the spins alone, without the orbital moments that spin–orbit coupling brings. The real moments on neptunium, and their order, may be quite different, or they may vanish.", "r²SCAN puts the filled 5f levels of neptunium too high and the empty ones too low, so the real gap may be much wider than r²SCAN's.", "r²SCAN+rVV10 can choose the wrong magnetic order, or give one to a crystal that really has none."], "caution": "The crystal's structure or ground state is in some doubt; see the notes after the results.", "structure": {"cell": {"a": 3.987, "b": 17.998, "c": 12.304}, "sites": [["Mn", "4a", 0, 0.0582, 0], ["Np", "4a", 0, 0.2851, 0.4366], ["Sn", "4a", 0, 0.3734, 0.7911], ["Sn", "4a", 0, 0.403, 0.1713], ["S", "4a", 0, -0.0021, 0.1698], ["S", "4a", 0, 0.1356, 0.4372], ["S", "4a", 0, 0.1851, 0.0754], ["S", "4a", 0, 0.2263, 0.7889], ["S", "4a", 0, 0.4362, 0.3929]], "relaxed_in": "r²SCAN+rVV10", "starting_structure": "a calculated one from the Alexandria database"}, "values": {"mean_charges_e": {"Mn": 1.21, "Np": 2.01, "Sn": 1.08, "S": -1.07}, "charges_of_unlike_sites_e": {"S1": -1.05, "S2": -1.05, "S3": -1.1, "S4": -1.05, "S5": -1.13}, "mean_basin_volumes_Å3": {"Mn": 13.5, "Np": 19.1, "Sn": 24.5, "S": 27.8}}, "ground_state": {"method": "r²SCAN+rVV10", "program": "our DFT code", "energy_above_hull_meV_per_atom": 82, "magnetic_order": "antiferromagnetic"}, "notes_on_the_results": {"notes": ["The remaining notes are on the crystal's structure and ground state.", "In its magnetic order, a distortion shifts atoms by up to 0.01 Å, which is averaged out in the structure that is given."]}, "run_times": {"this_property": ["Our DFT code, r²SCAN+rVV10 single point with Bader charges (36 atoms, 40 k-points, spin-polarised): 5.9 min on 16 vCPUs (Intel Xeon)."]}}